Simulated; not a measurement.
{"formula": "Zn2MoO4(SeO3)", "space_group": "P2_1", "property": "quasiparticle band gap", "method": {"name": "G₀W₀ from r²SCAN, without phonons or spin–orbit coupling, but for the values that name the coupling", "program": "dft", "known_error": "In our tests on 47 oxides of early transition metals, G₀W₀ from r²SCAN was nearly always too wide: by 0.3 eV on average against ten band gaps, and by 1.2 against 37 edges of absorption. With Ti, V or Cr that is probably partly because our basis is incomplete."}, "notes": ["For the gap with spin–orbit coupling, each band edge is moved as the coupling moves it in r²SCAN.", "Excitons absorb light below this gap: by some tens of meV in a covalent semiconductor, by up to several tenths of an eV in an oxide, and by 1 to 4 eV where molecular ions or separate groups, such as NO₂⁻ or VO₄³⁻, hold them.", "The DFT code gives the quasiparticle levels, and our own scripts extrapolate them in plane waves and k-points and interpolate them onto a denser mesh of k-points.", "Coordinates of k are in the reciprocal axes of the conventional cell."], "caution": "Some of these results are doubtful; see the notes after them.", "structure": {"cell": {"a": 5.146, "b": 8.321, "c": 7.228, "beta": 98.66}, "sites": [["Zn", "2a", 0.0345, 0, 0.2726], ["Zn", "2a", 0.4394, 0.1767, 0.9853], ["Mo", "2a", 0.4272, 0.665, 0.4836], ["Se", "2a", 0.0391, 0.8783, 0.8854], ["O", "2a", 0.1664, 0.3426, 0.9512], ["O", "2a", 0.2043, 0.6993, 0.8799], ["O", "2a", 0.2206, 0.514, 0.5517], ["O", "2a", 0.2522, 0.846, 0.4498], ["O", "2a", 0.2594, 0.9773, 0.0489], ["O", "2a", 0.2946, 0.1869, 0.338], ["O", "2a", 0.478, 0.109, 0.7327]], "relaxed_in": "r²SCAN", "starting_structure": "a measured one from the Crystallography Open Database"}, "values": {"band_gap_eV": 6.25, "gap_type": "direct, or nearly so", "valence_top_at": "Γ", "conduction_bottom_at": "Γ", "least_direct_gap_eV": 6.25, "numerical_error_eV": 0.07, "quasiparticle_weight_at_valence_top": 0.76, "quasiparticle_weight_at_conduction_bottom": 0.79, "gap_between_the_same_states_in_r²SCAN_eV": 4.16, "gap_between_the_same_states_with_bare_exchange_eV": 15.0, "band_gap_with_spin_orbit_eV": 6.25, "least_direct_gap_with_spin_orbit_eV": 6.25}, "ground_state": {"method": "r²SCAN", "program": "dft", "energy_above_hull_meV_per_atom": 0, "band_gap_eV": 4.16, "magnetic_order": "none"}, "notes_on_the_results": {"notes": ["Other k-points, in another valley or along a flat band, lie so near an edge in energy that whether the gap is direct is too close to tell. Taken at face value, the valence band is 0.02 eV lower at the zone-boundary point k = (0, 0, 0.5) than at Γ.", "On 20 k-points, with the screening and the empty bands cut off at 100 eV, G₀W₀'s gap is an unconverged 6.25 eV. Extrapolating the mesh, from 12 and 20 points, changes that by 0.00 eV. Extrapolating the basis, by runs with harder PAW files and cutoffs of up to 260 eV on a coarser mesh, and by a remainder that is fitted to higher cutoffs in small cells, changes it by 0.00 eV. The numerical error is about ±0.07 eV, mostly from the basis.", "Spin–orbit coupling changes r²SCAN's gap by under 0.02 eV."]}, "run_times": {"this_property": ["G₀W₀@r²SCAN quasiparticle energies with their ground state, 3 runs (22 atoms): from 35 s (12 k-points, 791 bands, 100 eV screening cutoff) to 1.9 min (20 k-points, 791 bands, 100 eV screening cutoff) on 16 vCPUs, summing to 3.2 min.", "G₀W₀@r²SCAN quasiparticle energies with their ground state, 3 runs (22 atoms, 2 k-points): from 15 s (791 bands, 100 eV screening cutoff) to 62 s (1,585 bands, 165 eV screening cutoff) on 4 vCPUs (AMD EPYC), summing to 1.8 min.", "r²SCAN single point with band energies, 2 runs (22 atoms, 36 k-points): 21 s (bands at 2 k-points) and 24 s (bands at 11 k-points) on 4 vCPUs (AMD EPYC).", "r²SCAN+SOC single point with band energies (22 atoms, 36 k-points, with a search for the band edges over many further k-points): 64 s on 16 vCPUs (Intel Xeon).", "Together these used 79 vCPU-minutes."]}}